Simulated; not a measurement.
{"material": "amorphous B₆₈N₃₂ at 3.021 g/cm³", "nominal_atomic_percent": {"B": 68.0, "N": 32.0}, "how_its_cells_were_made": "Learned potentials (NEPs) cooled 6 melts of about 100 atoms (starting temperature 4500 to 4800 K) at 9.9 to 42 K/ps, at the stated density. Of several coolings of each, the amorphous one of lowest energy was annealed by the learned potential PET-MAD. The amorphous ones were 4 from NEP89. VASP, in r²SCAN+rVV10 without spin, then relaxed each glass's atoms at 0 K. Springs hindered gas molecules from forming while it was hot. The density is an input. So fast a quench leaves far more dangling bonds than a real film has, and the composition may really crystallise or unmix.", "cell": "Number 2 of 4. One cell's values scatter about the glass's.", "atoms_in_the_cell": {"B": 68, "N": 32}, "structure": {"method": "A learned potential's quench, last relaxed in r²SCAN+rVV10 by our DFT code.", "cubic_cell_side_angstrom": 8.664, "positions_angstrom": {"B": [[7.49, 0.33, 7.78], [0.68, 2.99, 1.46], [4.86, 0.05, 6.74], [1.21, 8.08, 5.4], [5.79, 5.04, 3.04], [3.56, 1.43, 3.88], [7.36, 3.97, 6.09], [2.9, 7.86, 2.46], [6.97, 1.91, 7.41], [0.33, 1.87, 6.84], [4.99, 7.24, 3.91], [2.91, 6.92, 7.6], [3.29, 8.13, 6.41], [2.76, 0.52, 5.22], [3.63, 3.63, 2.54], [1.8, 2.58, 6.31], [0.72, 0.73, 2.77], [6.19, 7.19, 1.7], [5.58, 0.8, 5.23], [3.19, 5.36, 6.92], [7.3, 6.11, 4.63], [4.87, 2.83, 5.6], [4.84, 1.76, 6.97], [7.94, 3.95, 3.45], [5.12, 2.39, 0.77], [1.39, 2.17, 8.09], [6.04, 6.69, 6.65], [3.38, 1.0, 7.29], [5.29, 4.0, 7.62], [7.83, 7.01, 0.84], [3.58, 7.14, 0.54], [8.64, 5.95, 6.6], [1.22, 1.12, 5.39], [7.72, 8.23, 5.89], [3.47, 2.81, 6.69], [0.88, 7.6, 1.11], [7.63, 5.4, 8.59], [0.36, 0.13, 6.67], [7.25, 1.87, 2.15], [2.84, 1.47, 1.34], [7.84, 6.14, 2.32], [1.36, 5.06, 2.48], [5.66, 2.63, 3.27], [1.88, 8.19, 8.57], [1.51, 5.89, 7.13], [0.83, 4.95, 5.17], [7.12, 4.15, 1.1], [2.93, 5.99, 4.31], [8.3, 1.66, 8.58], [2.99, 3.69, 5.07], [6.05, 8.08, 7.7], [1.48, 7.57, 7.02], [3.56, 6.09, 1.87], [7.22, 8.34, 3.41], [8.24, 0.08, 0.8], [5.06, 6.15, 1.03], [0.42, 5.91, 1.08], [5.19, 5.46, 5.6], [5.94, 4.95, 0.14], [4.41, 8.17, 5.22], [5.1, 7.93, 0.46], [2.93, 3.87, 0.43], [0.77, 4.74, 8.19], [7.77, 1.81, 4.65], [0.87, 7.21, 3.9], [5.11, 0.31, 1.95], [1.46, 2.62, 3.36], [6.27, 6.61, 8.53]], "N": [[8.01, 6.97, 3.58], [1.39, 7.99, 2.65], [7.97, 4.69, 4.81], [1.44, 3.5, 0.19], [7.06, 0.44, 4.84], [5.66, 2.47, 8.03], [5.76, 1.72, 1.89], [1.59, 3.76, 5.49], [3.64, 6.77, 3.29], [0.57, 1.58, 4.15], [1.52, 5.77, 3.99], [3.62, 5.25, 5.39], [7.16, 4.81, 2.48], [2.9, 2.87, 3.69], [7.72, 2.48, 6.15], [2.46, 0.99, 8.52], [8.09, 4.75, 7.3], [7.46, 6.78, 5.99], [4.96, 1.89, 4.38], [5.75, 4.05, 6.09], [7.94, 0.56, 2.29], [3.62, 0.56, 2.4], [2.8, 4.8, 1.85], [0.66, 3.78, 2.79], [5.82, 5.95, 4.25], [3.71, 2.75, 1.14], [3.67, 4.1, 7.67], [4.97, 3.91, 3.01], [7.88, 2.75, 1.04], [7.17, 2.64, 3.53], [1.49, 1.8, 2.0], [5.86, 8.02, 2.91]]}}, "density": {"method": "It's an input.", "g_per_cm3": 3.02}, "pressure": {"method": "The static pressure at that density, in r²SCAN+rVV10 by our DFT code.", "known_error": "It was within 1.5 GPa of VASP's in 19 films. It depends on the quench, and isn't a prediction of a deposited film's stress.", "gpa": 5.3}, "thermal_conductivity": {"method": "Calculated by the harmonic theory of Allen and Feldman, in r²SCAN+rVV10 without spin, by our plane-wave PAW DFT code. That relaxed the cell's atoms again at its volume, to 0.003 eV/Å, and found its force constants by perturbation theory, at 500 eV and the k-point (¼, ¼, ¼). They were interpolated to 4×4×4 wavevectors. The long-ranged forces of the Born charges are left out in this cell, and the levels there are smeared by 0.05 eV. A mode's diffusivity sums its couplings to the others by the heat flux, and we gave that sum's delta function a Gaussian's standard deviation of 2.5 meV, which is four spacings of the lower half of the modes. The modes have Bose–Einstein statistics, and the structure is frozen at every temperature. Anharmonicity, the long free paths of sound waves, any electrons' heat and a film's interfaces are left out.", "known_error": "It failed its check, and can read far too low. For 17 films of silicon nitride, silicon and carbon at room temperature, it gave a median 0.7 of the measured value, and 0.4 to 1.0 for eight in ten. It told them apart no better than one constant does. Hydrogenated silicon came out at a third of the measured value, and a bulk diamond-like carbon at under a tenth. Three carbon films read 0.8 to 1.5 at room temperature, and 0.4 to 0.9 at 100 K.", "cautions": ["Some of these results are doubtful; see the notes after them."], "at_300_k_w_per_m_k": 2.28, "along_x_y_and_z_at_300_k_w_per_m_k": [2.48, 2.35, 2.0], "by_temperature_w_per_m_k": {"100 K": 0.508, "150 K": 0.99, "200 K": 1.48, "250 K": 1.92, "300 K": 2.28, "400 K": 2.8, "500 K": 3.13, "600 K": 3.35}, "notes_on_the_results": {"cautions": ["In this cell, halving or doubling the Gaussian changes the value at 300 K by 15%.", "In this cell, halving or doubling the Gaussian changes the value at 100 K by 45%.", "Its response to a field was very uneven, or off by over 10% by the program's estimate, so it was run again without the field."]}}, "notes_on_the_results": {"remarks": ["2 of the 6 melts ended with crystallites or stacked layers, and are left out."]}, "run_times": ["r²SCAN+rVV10 relaxation, perturbation theory with a field and Allen–Feldman sums in our DFT code (100 atoms): 304 s on 16 vCPUs (AMD EPYC).", "r²SCAN+rVV10 relaxation, perturbation theory and Allen–Feldman sums in our DFT code (100 atoms): 223 s on 16 vCPUs (AMD EPYC)."]}